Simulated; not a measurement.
{"formula": "K2NpBr6", "space_group": "P-31m", "property": "relaxed structure and formation energy", "method": {"name": "r²SCAN+rVV10", "program": "dft", "known_error": "On compounds of Pa to Cm in our tests, with or without rVV10, it missed over 50 measured formation enthalpies by 0.07 to 0.08 eV per atom and 147 volumes by 2.2% on average."}, "notes": ["A learned potential took the relaxation's first steps, and DFT finished it. No distortion of lower symmetry was looked for, except any that an order of spins or orbitals brings, so the crystal may be unstable against one.", "The values with spin–orbit coupling rest on a further run, with no atom moved and the spins started along c. All the others leave it out. With Pa to Cm we haven't tested the coupling's effect on the formation energy against measurement, and it can differ much between functionals and between programs.", "The hull is built from a list of measured and predicted phases of these elements, in the same method. Most of those were relaxed by a learned potential and then loosely by DFT, which in a few left the potential's cell as it was.", "In our tests the cohesive energies of Th to Cm missed by up to 1 eV per atom.", "The formation energy is relative to bcc K, α-Np and solid Br₂.", "A partly filled 5f shell has several states in r²SCAN, and a calculation can end in one that is up to 0.1 eV per atom above the lowest, with another gap and another ranking of the magnetic orders.", "The moments on neptunium are the spins alone, without the orbital moment, which opposes the spin and is usually as large or larger. The real moments on neptunium, and their order, may be quite different, or they may vanish.", "Neptunium has no stable isotope, so this crystal is radioactive.", "With spin–orbit coupling a gap in r²SCAN+rVV10 is usually too narrow, so it needn't be nearer the real one than the gap without.", "r²SCAN+rVV10 can choose the wrong magnetic order, or give one to a crystal that really has none."], "caution": "Some of these results are doubtful; see the notes after them.", "structure": {"cell": {"a": 7.929, "c": 6.37}, "sites": [["K", "2c", "1/3", "2/3", 0], ["Np", "1a", 0, 0, 0], ["Br", "6k", 0.2872, 0, 0.2485]], "relaxed_in": "r²SCAN+rVV10", "before_relaxation": {"source": "a calculated one, made by putting other elements into a structure from the Materials Project or the Crystallography Open Database and relaxing it with the learned potential PET-OMat", "space_group": "P-31m", "cell": {"a": 8.161, "c": 7.008}, "sites": [["K", "2c", "1/3", "2/3", 0], ["Np", "1a", 0, 0, 0], ["Br", "6k", 0.281, 0, 0.2258]]}}, "values": {"formation_energy_eV_per_atom": -1.797, "energy_above_hull_meV_per_atom": 50, "cohesive_energy_eV_per_atom": 3.54, "band_gap_eV": 1.65, "gap_is_direct": false, "least_direct_gap_eV": 1.7, "density_g_per_cm3": 3.8, "volume_Å3_per_atom": 38.54, "magnetic_order": "ferromagnetic", "kind_of_order_is_decided_in_this_method": false, "net_moment_μB_per_formula_unit": 3.0, "formation_energy_with_spin_orbit_eV_per_atom": -1.792, "band_gap_with_spin_orbit_eV": 1.47, "dimensions_of_bonding": 2, "is_polar": false, "nearest_neighbours_Å": {"Np–Br": 2.77, "K–Br": 3.25}, "neighbours": {"K": "6 Br at 3.25 Å [KBr₆ octahedron, angles 74 to 98°]", "Np": "6 Br at 2.77 Å [NpBr₆ octahedron]", "Br": "1 Np at 2.77 Å and 2 K at 3.25 Å"}, "lowest_mixture_of_other_formulas": [{"formula": "K2NpBr5", "space_group": "Pnma", "share_of_atoms": 0.711, "formation_energy_eV_per_atom": -2.006, "structure_is_by_analogy": true}, {"formula": "KBr3", "space_group": "Pnma", "share_of_atoms": 0.178, "formation_energy_eV_per_atom": -1.036, "structure_is_by_analogy": true}, {"formula": "NpBr4", "space_group": "I4_1/a", "share_of_atoms": 0.111, "formation_energy_eV_per_atom": -1.599, "structure_is_by_analogy": true}], "energy_above_that_mixture_meV_per_atom": -8}, "notes_on_the_results": {"notes": ["Another state ties with parallel spins, which are shown by convention.", "The lowest orders that were compared lie within 1 meV per magnetic atom of each other, so in this method the crystal would order only below about 10 K, if at all, unless other pairs of spins couple more strongly.", "The strongest bonds, judged by their lengths, form layers, and the shortest contact between those is Br–Br at 3.93 Å.", "The crystal lies 50 meV per atom above another structure of this formula, one from Alexandria in space group P2_1/c. That structure has a formation energy of −1.847 eV per atom and 34.2 Å³ per atom, and is listed with 18 atoms in its primitive cell. On its own mesh of k-points, that structure's gap is 1.7 eV in r²SCAN+rVV10 (a full calculation may find another magnetic order, and a gap that differs by about 1 eV).", "The magnetic order is undecided, since the lowest states are too close to rank with confidence.", "The gap depends on the order: in r²SCAN+rVV10 and on the same k-points, another state, with opposed spins and no net moment, has a gap that is 0.12 eV wider.", "The band gap is indirect, from L to M. Both edges of the gap belong to the majority spin. The least direct gap within one spin lies at L. r²SCAN puts the filled 5f levels of neptunium too high and the empty ones too low, so the real gap may be much wider than r²SCAN's, as it was by 1.5 to 2 eV in our tests of three dioxides."]}, "run_times": {"relaxation_and_ground_state": ["r²SCAN+rVV10 single point, 8 runs: from 16 s (9 atoms, 3×3×3 k-mesh, light settings) to 60 s (18 atoms, 12 k-points, spin-polarised, light settings) on 4 vCPUs, summing to 5.3 min.", "r²SCAN+rVV10 single point, 3 runs (18 atoms, 32 k-points, spin-polarised, light settings): 16 to 65 s each on 16 vCPUs, summing to 1.8 min.", "r²SCAN+rVV10 relaxation, 4 runs (spin-polarised): from 32 s (9 atoms, 36 k-points, 2 steps) to 93 s (9 atoms, 36 k-points, 10 steps) on 16 vCPUs, summing to 3.8 min.", "r²SCAN+rVV10 single point with band energies, 2 runs (9 atoms, 150 k-points, spin-polarised): 28 s (bands at 48 k-points) and 62 s (bands at 34 k-points) on 16 vCPUs (AMD EPYC).", "r²SCAN+rVV10 single point with band energies (9 atoms, 3×3×3 k-mesh, bands at 14 k-points, spin-polarised): 41 s on 4 vCPUs (AMD EPYC).", "r²SCAN+rVV10+SOC single point with band energies, 2 runs (9 atoms, 3×3×3 k-mesh): 44 s (bands at 14 k-points) and 2.2 min (with a search for the band edges over many further k-points) on 16 vCPUs (AMD EPYC).", "Together these used 3.1 vCPU-hours."]}}